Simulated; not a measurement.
{"fragment": "CHNH", "formula": "CH2N", "face": "Co(0001)", "about": "Part of a network of reactions for the thermal atomic layer deposition of Co on itself. The slab was cut from the crystal at rev-vdW-DF2's lattice (a = 2.478, c = 4.003 Å), and is 6.0 Å thick, with its lowest 50% of atoms held. It's a magnet in rev-vdW-DF2, with up to 1.7 μB on an atom, and the learned potentials that proposed its structures take no spin. In rev-vdW-DF2's tests of this slab with Cl, CO and an adatom, a finer k-mesh than the energies' moved an energy of adsorption by up to 0.02 eV (1.2%), a wider cell (where the site was the same) by 0.01 eV (0.7%), and more held layers by 0.02 eV (0.9%), where the percentages are of those energies' mean size. r²SCAN+rVV10 makes the clean slab a stronger magnet than rev-vdW-DF2 does (1.80 μB an atom against 1.67), and can stand apart on it: counted from CH₄ and H₂, it puts a C atom 0.67 eV higher, against at most 0.13 on the pure metals without spin.", "method": "Plane-wave PAW DFT. rev-vdW-DF2 made the structures and vibrations, from starts that learned potentials proposed, and r²SCAN+rVV10, optB88-vdW and RPBE are single points on those structures. optB88-vdW is close kin to rev-vdW-DF2, so their agreement shows little, and RPBE has no dispersion, so it binds large fragments too weakly. A star marks what is adsorbed. Each fragment is alone in its cell on a clean face, where a film that grows is crowded and rough. Energies are electronic, with no zero-point energy unless they say so. The slab is Co64, with its lowest 32 atoms held, in a cell of 0.85 nm² by 22.5 Å, with a dipole correction. Its k-mesh is 2×2 shifted for structures and 3×3 shifted for energies, which are extrapolated from a Gaussian smearing of 0.2 eV. Each energy had a search for lower electronic states. rev-vdW-DF2's also tested for a magnet, and the other methods have spin only where it found one. Free molecules and solids were relaxed in rev-vdW-DF2 too, in cells and meshes of their own, and each method has one cutoff for them and the slab. Atoms count as bonded within 1.22 times the sum of their covalent radii plus 0.1 Å, and hollows of different stacking aren't told apart. Wavenumbers are with the slab held still, so by the reduced mass the stretch of a bond to one of its atoms is too low, by up to about half where that atom is much the lighter.", "search": "The learned potential PET-MAD relaxed 40 starts, which were made by docking it at random sites. It then tried 16 changes to the lowest. Another learned potential relaxed 96 more starts. DFT relaxed 3 of the proposed structures.", "known_errors": ["Against 9 binding energies of H, O and small molecules on Ru, Rh and Ir, derived from measurements, the mean absolute error was 0.33 eV (29% of the mean size) in rev-vdW-DF2, 0.49 (43%) in r²SCAN+rVV10, 0.33 (29%) in optB88-vdW and 0.29 (25%) in RPBE. In rev-vdW-DF2, all of them were too strong. RPBE's error is mostly that of NH₃ and two alkanes, which it binds too weakly or not at all. In rev-vdW-DF2, 7 differences between them of over 0.2 eV (0.61 on average) were 25% off, and 100% had the right sign. So rev-vdW-DF2 missed our pass mark (0.2 eV and 25%, with differences under 50% off and 85% right in sign). Trends between faces are barely tested. No measured case had a halogen, a precursor or a large ligand, or was on Mo or a compound.", "A random 75 early fragments were searched again, about three times as hard and from another seed. In rev-vdW-DF2 that found a state over 0.1 eV lower (3% of a mean formation energy) in 6 of them, by at most 0.8 eV. The larger ones among them had had about 50 to 65 starts on PET-MAD, where later ones have 112."], "first_starts_that_became_something_else_on_PET-MAD": {"CNH* + H*": 8}, "formation_energy_eV": {"reaction": "CH4(g) + NH3(g) → CHNH* + 2.5 H2(g)", "rev-vdW-DF2": 1.11, "r²SCAN+rVV10": 1.25, "optB88-vdW": 1.18, "RPBE": 2.11, "range": "1.00 eV, 71% of their mean size (0.14 eV without RPBE)", "signs": "agree"}, "in_rev-vdW-DF2": {"bonded": "C to 3 Co; N to 3 Co", "bonds_to_the_slab_Å": {"C1–Co(s)": [1.95, 2.04, 2.04], "N3–Co(s)": [2.03, 2.04, 2.04]}, "own_bonds_Å": {"C1–H2": 1.1, "C1–N3": 1.38, "N3–H4": 1.03}, "bader_charge_e": -0.68, "bader_charges_e": {"C1": 0.0, "H2": 0.07, "N3": -1.15, "H4": 0.4}, "work_function_eV": {"clean": 5.21, "with_it": 4.4}, "d_band_centre_of_the_bonded_atoms_when_clean_eV": -1.39, "moment_of_the_cell_μB": {"clean": 106.89, "with_it": 105.61}, "largest_move_of_a_slab_atom_Å": 0.16, "wavenumbers_cm-1": "206 214 242 374 460 695 827 1007 1126 1221 2950 3322", "poses_and_their_eV_above_it_on_the_structures_mesh": [["C to 3 Co; N to 3 Co", 0.0], ["C to 2 Co; N to 2 Co", 0.02]], "structure_Å": "C1 0.00 0.00 1.41; H2 0.00 0.52 2.38; N3 -0.01 -1.38 1.46; H4 -0.01 -1.80 2.40; Co(s) -1.37 -0.76 0.09; Co(s) 0.00 1.38 0.04; Co(s) 1.36 -0.75 0.09; Co(s) 0.00 -2.86 0.05"}, "run_times": ["a search for a fragment's poses with the learned potential PET-MAD (68 atoms): 248 s on 16 vCPUs (Intel Xeon).", "relaxations with a learned potential, and not DFT (68 atoms): 9 s on one shared H100.", "rev-vdW-DF2 relaxation of a slab, 4 runs (64 to 68 atoms): 79 to 583 s each on 16 vCPUs (AMD EPYC, Intel Xeon).", "rev-vdW-DF2 single point on a slab, with a search for lower electronic states, 3 runs (64 to 68 atoms): 138 to 294 s each on 16 vCPUs (AMD EPYC, Intel Xeon).", "r²SCAN+rVV10 single point on a slab, with a search for lower electronic states, 2 runs (64 to 68 atoms): 241 to 833 s each on 16 vCPUs (AMD EPYC, Intel Xeon).", "optB88-vdW single point on a slab, with a search for lower electronic states, 2 runs (64 to 68 atoms): 277 to 313 s each on 16 vCPUs (Intel Xeon).", "RPBE single point on a slab, with a search for lower electronic states, 2 runs (64 to 68 atoms): 124 to 265 s each on 16 vCPUs (AMD EPYC, Intel Xeon).", "rev-vdW-DF2 force constants of an adsorbate by finite differences in the DFT code (68 atoms): 408 s on 16 vCPUs (AMD EPYC)."]}